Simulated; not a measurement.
{"material": "MoTe₂ on MgPSe₃", "family": "stacked monolayers of unlike semiconductors", "design": {"first": "MgPSe3", "second": "MoTe2"}, "what": "The band offsets of one monolayer on another. The barrier for an electron is the second sheet's conduction edge less the first's, and for a hole the first's valence edge less the second's. Where a sheet's two faces are of different elements, the one named last faces the other sheet. A polar sheet's free structure may be given either way up. No sheet's stability was tested. Structures are Cartesian, in Å.", "method": "Each free sheet is relaxed in r²SCAN+rVV10 within its structure type, after a rough relaxation in PBEsol. Its band edges against the vacuum are HSE06's, with r²SCAN's shift by spin–orbit coupling. A slightly strained common cell, relaxed in r²SCAN+rVV10, adds the dipole that joining makes. It stands for a twisted or incommensurate stack, on which the spacing and binding depend. The sheets' mixing of states and screening of each other are left out, as are excitons, and an alloy is one ordered cell. All is in VASP, without spin polarisation.", "check_against_measurements": {"summary": "No barrier for electrons was scored against a measurement in this family. Five between dichalcogenides of Mo, W or Pt were missed by 0.07 eV on average (Baranowski 2017, Li 2021, Catanzaro 2023, Zhao 2024, Zhang 2025). The one that was found for another sheet, from MoS₂ into BN, is converted from two measurements for holes that disagree (Xing 2020, Huberich 2026), and the calculation is 1.3 eV under their mean. The barrier for holes failed its check, mostly through doubtful measurements that it missed by up to 2.8 eV, as from WSe₂ into SnS₂ (Zribi 2019). It was 0.4 to 0.5 eV too small into BN from three dichalcogenides (Ulstrup 2019, Sushko 2020, Magorrian 2022), and 0.4 too large from MoSe₂ into PbI₂ (Xiao 2020). From WS₂ into GaS it is 0.97 eV, against 0.58 for stoichiometric GaS and 0.92 for a sulphur-poor film (Lu 2021). The least change below is a guess from those misses. No binding energy was checked.", "properties": {"barrier for electrons": {"bar": "unchecked", "least_change_taken_as_resolved": "0.6 eV"}}, "failed": {"barrier for holes": "an error in a change of 1.12 eV, against a bar of 0.35 and 1.07 for predicting no change, mostly through three doubtful measurements among nine"}}, "caution": "Some of these results are doubtful; see the notes after them.", "first": {"name": "MgPSe3", "formula": "MgPSe3", "structure_type": "a honeycomb of cations around pairs of P, like FePS₃", "edges_against_the_facing_vacuum_eV": {"r2SCAN": {"valence": -6.243, "conduction": -3.747}, "HSE06": {"valence": -6.587, "conduction": -3.539}, "HSE06_with_spin_orbit_shift": {"valence": -6.573, "conduction": -3.535}}, "edges_in_this_cell's_zone": ["K", "K"], "gap_eV": 3.039, "least_direct_gap_eV": 3.039, "vacuum_rise_from_far_to_facing_side_eV": -0.0, "before_relaxing": {"symbols": ["Mg", "Mg", "Se", "Se", "Se", "Se", "Se", "Se", "P", "P"], "cell": [[6.404, 0.0, 0.0], [-3.202, 5.546027, 0.0], [0.0, 0.0, 17.430287]], "positions": [[0.0, 0.0, 8.74005], [3.202, 1.848676, 8.690238], [1.034246, 1.860877, 7.0], [-1.07331, 1.883431, 10.430287], [-2.107556, 3.719905, 7.0], [-1.034246, 5.533825, 10.430287], [1.07331, 5.511272, 7.0], [2.107556, 3.674797, 10.430287], [0.0, 3.697351, 7.608513], [0.0, 3.697351, 9.821775]]}, "relaxed": {"symbols": ["Mg", "Mg", "Se", "Se", "Se", "Se", "Se", "Se", "P", "P"], "cell": [[6.390194, -0.0, 0.0], [-3.195097, 5.53407, 0.0], [0.0, 0.0, 17.432024]], "positions": [[0.0, 0.0, 8.762135], [3.195097, 1.84469, 8.66989], [1.029954, 1.853547, 7.0], [5.315292, 1.879497, 10.432025], [-2.104855, 3.715331, 7.0], [2.165143, -0.008857, 10.432025], [1.074901, 5.499263, 7.0], [2.104855, 3.663429, 10.432025], [0.0, 3.68938, 7.608555], [0.0, 3.68938, 9.82347]]}}, "second": {"name": "MoTe2", "formula": "MoTe2", "structure_type": "trigonal prisms, like MoS₂", "edges_against_the_facing_vacuum_eV": {"r2SCAN": {"valence": -5.036, "conduction": -3.867}, "HSE06": {"valence": -5.216, "conduction": -3.713}, "HSE06_with_spin_orbit_shift": {"valence": -5.084, "conduction": -3.716}}, "edges_in_this_cell's_zone": ["K", "K"], "gap_eV": 1.367, "least_direct_gap_eV": 1.367, "vacuum_rise_from_far_to_facing_side_eV": 0.0, "before_relaxing": {"symbols": ["Te", "Mo", "Te"], "cell": [[3.5894, 0.0, 0.0], [-1.7947, 3.108512, 0.0], [0.0, 0.0, 17.58497]], "positions": [[0.0, 2.072341, 7.0], [0.0, 0.0, 8.792485], [0.0, 2.072341, 10.58497]]}, "relaxed": {"symbols": ["Te", "Mo", "Te"], "cell": [[3.542262, 0.0, 0.0], [-1.771131, 3.067689, 0.0], [0.0, 0.0, 17.591053]], "positions": [[-0.0, 2.045126, 7.0], [-0.0, 0.0, 8.795526], [-0.0, 2.045126, 10.591053]]}}, "alignment": "type I, with both carriers lowest in MoTe₂", "barriers_from_first_into_second_eV": {"electron": -0.13, "hole": -1.541}, "stack": {"principal_strains": [[-0.0003, -0.0003], [0.0003, 0.0003]], "spacing_A": 3.786, "rigid_binding_meV_per_A2": 14.22, "rise_of_second_sheet_by_the_dipole_eV": 0.052, "before_relaxing": {"symbols": ["Mg", "Mg", "Se", "Se", "Se", "Se", "Se", "Se", "P", "P", "Mg", "Mg", "Se", "Se", "Se", "Se", "Se", "Se", "P", "P", "Mg", "Mg", "Se", "Se", "Se", "Se", "Se", "Se", "P", "P", "Mg", "Mg", "Se", "Se", "Se", "Se", "Se", "Se", "P", "P", "Te", "Mo", "Te", "Te", "Mo", "Te", "Te", "Mo", "Te", "Te", "Mo", "Te", "Te", "Mo", "Te", "Te", "Mo", "Te", "Te", "Mo", "Te", "Te", "Mo", "Te", "Te", "Mo", "Te", "Te", "Mo", "Te", "Te", "Mo", "Te", "Te", "Mo", "Te", "Te", "Mo", "Te"], "cell": [[12.776098, 0.0, 0.0], [-6.388049, 11.064426, 0.0], [0.0, 0.0, 24.452078]], "positions": [[0.0, 0.0, 8.762135], [3.194025, 1.844071, 8.66989], [1.029608, 1.852925, 7.0], [5.313508, 1.878866, 10.432025], [-2.104148, 3.714084, 7.0], [-4.223633, 11.055571, 10.432025], [1.07454, 5.497417, 7.0], [2.104149, 3.6622, 10.432025], [0.0, 3.688142, 7.608555], [0.0, 3.688142, 9.82347], [-3.194025, 5.532213, 8.762135], [0.0, 7.376284, 8.66989], [-2.164416, 7.385138, 7.0], [2.119484, 7.411079, 10.432025], [-5.298173, 9.246297, 7.0], [-1.029608, 5.523359, 10.432025], [-2.119484, 11.02963, 7.0], [-1.089876, 9.194412, 10.432025], [-3.194024, 9.220355, 7.608555], [-3.194024, 9.220355, 9.82347], [6.388049, 0.0, 8.762135], [9.582074, 1.844071, 8.66989], [7.417658, 1.852925, 7.0], [-1.074541, 1.878866, 10.432025], [4.283901, 3.714084, 7.0], [2.164417, 11.055571, 10.432025], [7.46259, 5.497417, 7.0], [8.492198, 3.6622, 10.432025], [6.388049, 3.688142, 7.608555], [6.388049, 3.688142, 9.82347], [3.194025, 5.532213, 8.762135], [6.388049, 7.376284, 8.66989], [4.223633, 7.385138, 7.0], [-4.268566, 7.411079, 10.432025], [1.089876, 9.246297, 7.0], [5.358441, 5.523359, 10.432025], [4.268565, 11.02963, 7.0], [5.298173, 9.194412, 10.432025], [3.194025, 9.220355, 7.608555], [3.194025, 9.220355, 9.82347], [9.154991, 1.304813, 17.452078], [10.629157, 2.723329, 15.656552], [9.154991, 1.304813, 13.861025], [6.698049, 3.858142, 17.452078], [8.172215, 5.276658, 15.656552], [6.698049, 3.858142, 13.861025], [5.715272, 0.453703, 17.452078], [7.189438, 1.872219, 15.656552], [5.715272, 0.453703, 13.861025], [4.241107, 6.411471, 17.452078], [5.715273, 7.829987, 15.656552], [4.241107, 6.411471, 13.861025], [3.25833, 3.007032, 17.452078], [4.732496, 4.425548, 15.656552], [3.25833, 3.007032, 13.861025], [-4.112495, 10.667019, 17.452078], [3.749719, 1.02111, 15.656552], [-4.112495, 10.667019, 13.861025], [1.784165, 8.9648, 17.452078], [3.258331, 10.383316, 15.656552], [1.784165, 8.9648, 13.861025], [0.801389, 5.560361, 17.452078], [2.275554, 6.978877, 15.656552], [0.801389, 5.560361, 13.861025], [-0.181388, 2.155923, 17.452078], [1.292777, 3.574439, 15.656552], [-0.181388, 2.155923, 13.861025], [5.223884, 9.815909, 17.452078], [0.31, 0.17, 15.656552], [5.223884, 9.815909, 13.861025], [-1.655553, 8.11369, 17.452078], [-0.181388, 9.532206, 15.656552], [-1.655553, 8.11369, 13.861025], [10.137768, 4.709251, 17.452078], [-1.164165, 6.127768, 15.656552], [10.137768, 4.709251, 13.861025], [7.680826, 7.26258, 17.452078], [-3.621107, 8.681097, 15.656552], [7.680826, 7.26258, 13.861025]]}, "relaxed": {"symbols": ["Mg", "Mg", "Se", "Se", "Se", "Se", "Se", "Se", "P", "P", "Mg", "Mg", "Se", "Se", "Se", "Se", "Se", "Se", "P", "P", "Mg", "Mg", "Se", "Se", "Se", "Se", "Se", "Se", "P", "P", "Mg", "Mg", "Se", "Se", "Se", "Se", "Se", "Se", "P", "P", "Te", "Mo", "Te", "Te", "Mo", "Te", "Te", "Mo", "Te", "Te", "Mo", "Te", "Te", "Mo", "Te", "Te", "Mo", "Te", "Te", "Mo", "Te", "Te", "Mo", "Te", "Te", "Mo", "Te", "Te", "Mo", "Te", "Te", "Mo", "Te", "Te", "Mo", "Te", "Te", "Mo", "Te"], "cell": [[12.776098, 0.0, 0.0], [-6.388049, 11.064426, 0.0], [0.0, 0.0, 24.819015]], "positions": [[6.386656, 11.061548, 8.771312], [3.197431, 1.847304, 8.67411], [1.028237, 1.851883, 7.005011], [5.313004, 1.881615, 10.44416], [-2.105561, 3.717286, 7.0], [-4.223297, 11.063638, 10.421411], [1.077015, 5.496816, 7.003056], [2.097369, 3.657209, 10.45011], [-0.001292, 3.688372, 7.609998], [-0.004002, 3.689641, 9.827378], [9.580579, 5.528276, 8.769235], [0.003, 7.378566, 8.67393], [-2.164853, 7.383075, 7.002529], [2.11782, 7.406018, 10.44335], [-5.297939, 9.247721, 7.001956], [-1.029887, 5.527802, 10.440708], [-2.116251, 11.03106, 7.000027], [-1.08607, 9.199002, 10.437221], [-3.192266, 9.221329, 7.607157], [-3.19124, 9.223129, 9.822752], [-0.003019, 11.057663, 8.769065], [9.583323, 1.847136, 8.675192], [7.416697, 1.850088, 7.004017], [11.688955, 1.878432, 10.431002], [4.283225, 3.716222, 7.003115], [2.167744, 11.052865, 10.444653], [7.464441, 5.497324, 7.002556], [8.493852, 3.659586, 10.445263], [6.389069, 3.687486, 7.611948], [6.388928, 3.688626, 9.829026], [3.190439, 5.524312, 8.771888], [6.389065, 7.377612, 8.671116], [4.221428, 7.381741, 7.002495], [-4.264485, 7.415775, 10.438304], [1.088799, 9.248211, 7.001191], [5.361789, 5.523101, 10.44599], [4.270449, 11.028857, 7.003814], [5.299436, 9.182197, 10.429426], [3.193932, 9.219037, 7.60964], [3.191721, 9.216006, 9.826436], [9.153956, 1.307193, 17.815126], [10.630458, 2.725264, 16.020142], [9.157247, 1.309652, 14.22195], [6.69759, 3.857777, 17.814478], [8.171367, 5.274174, 16.020038], [6.695205, 3.858196, 14.220455], [5.71727, 0.453848, 17.815454], [7.188994, 1.872633, 16.017756], [5.715554, 0.449318, 14.221819], [4.23962, 6.411276, 17.815913], [5.711834, 7.830887, 16.023965], [4.237842, 6.416493, 14.221378], [3.260298, 3.008047, 17.81599], [4.732542, 4.427459, 16.018879], [3.262788, 3.005968, 14.222854], [-4.110266, 10.666736, 17.819015], [3.752876, 1.021239, 16.02248], [-4.111571, 10.662607, 14.236959], [1.783048, 8.965554, 17.815246], [3.255662, 10.38705, 16.021739], [1.782625, 8.968135, 14.221693], [0.802586, 5.561406, 17.81526], [2.274791, 6.98101, 16.019223], [0.804282, 5.561698, 14.219099], [-0.180593, 2.159588, 17.817126], [1.297347, 3.577339, 16.021075], [-0.172865, 2.158817, 14.229605], [5.222164, 9.817055, 17.81836], [0.31142, 0.172459, 16.027599], [5.223904, 9.823405, 14.234104], [-1.654325, 8.111913, 17.816436], [-0.182659, 9.530669, 16.01975], [-1.658872, 8.106786, 14.224831], [-2.638136, 4.709254, 17.815282], [-1.16337, 6.125107, 16.019471], [-2.63899, 4.708335, 14.219879], [7.679501, 7.260369, 17.817548], [-3.621407, 8.676723, 16.025099], [7.673618, 7.260869, 14.230967]]}}, "notes_on_the_results": {"warnings": ["One barrier is too near zero for this method to settle the type of alignment."]}, "run_times": ["r²SCAN+rVV10 relaxation of a free sheet in VASP, on 5×5 k-points (10 atoms): 981 s on 16 vCPUs (AMD EPYC).", "r²SCAN and HSE06 bands of a free sheet in VASP, on 6×6 k-points (10 atoms): 376 s on 60 vCPUs (AMD EPYC).", "r²SCAN bands of a free sheet with spin–orbit coupling in VASP, on 6×6 k-points (10 atoms): 113 s on 60 vCPUs (AMD EPYC).", "r²SCAN+rVV10 relaxation of a free sheet in VASP, on 9×9 k-points (3 atoms): 271 s on 16 vCPUs (Intel Xeon).", "r²SCAN and HSE06 bands of a free sheet in VASP, on 18×18 k-points (3 atoms): 262 s on 16 vCPUs (Intel Xeon).", "r²SCAN bands of a free sheet with spin–orbit coupling in VASP, on 36×36 k-points (3 atoms): 440 s on 16 vCPUs (Intel Xeon).", "r²SCAN+rVV10 search for the stack's spacing in VASP, on 2×2 k-points (79 atoms): 3,507 s on 60 vCPUs (AMD EPYC).", "r²SCAN+rVV10 relaxation of the stack in VASP, on 2×2 k-points, 2 runs (79 atoms): 1,908 to 2,278 s each on 60 vCPUs (AMD EPYC).", "r²SCAN+rVV10 energy and dipole of the stack in VASP, on 2×2 k-points (79 atoms): 1,093 s on 60 vCPUs (AMD EPYC).", "r²SCAN+rVV10 energy and dipole of the stack's lower sheet in VASP, on 2×2 k-points (40 atoms): 471 s on 60 vCPUs (AMD EPYC).", "r²SCAN+rVV10 energy and dipole of the stack's upper sheet in VASP, on 2×2 k-points (39 atoms): 991 s on 60 vCPUs (AMD EPYC)."]}